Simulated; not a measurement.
{"formula": "La2Cu3Zn2", "space_group": "Cmcm", "property": "plasma frequency and Fermi velocity", "method": {"name": "r²SCAN", "program": "The DFT code and BoltzTraP2 26.3.1", "known_error": "In our tests on 28 metals, its plasma frequencies missed the measured ones by 13% in the median and were mostly too high, most of all in the magnets Fe and FeSn, at 1.7 and 2.6 times the measured."}, "notes": ["BoltzTraP2 interpolated the bands from 2389 irreducible k-points. The sums over the Fermi surface are at 300 K, without spin–orbit coupling. The plasma frequency is Drude's, unscreened. All electrons are taken to have one mean free path λ, which isn't calculated. Correlations that make electrons heavier are left out."], "structure": {"cell": {"a": 4.213, "b": 18.248, "c": 7.214}, "sites": [["La", "4c", 0, 0.0652, 0.25], ["La", "4c", 0, 0.8482, 0.25], ["Cu", "4c", 0, 0.2292, 0.25], ["Cu", "8f", 0, 0.4419, 0.0755], ["Zn", "8f", 0, 0.3071, 0.5637]], "relaxed_in": "r²SCAN", "starting_structure": "a calculated one from the Alexandria database"}, "values": {"plasma_frequency_eV": 3.41, "rms_fermi_velocity_1e5_m_per_s": 3.66, "resistivity_times_mean_free_path_1e-16_ohm_m2": 16.6, "lowest_plasma_frequency_eV": 3.04, "highest_plasma_frequency_eV": 3.96, "resistivity_times_mean_free_path_along_best_axis_1e-16_ohm_m2": 12.9, "resistivity_times_mean_free_path_along_worst_axis_1e-16_ohm_m2": 19.9}, "ground_state": {"method": "r²SCAN", "program": "dft", "energy_above_hull_meV_per_atom": 33, "magnetic_order": "none"}, "notes_on_the_results": {"notes": ["The plasma frequency is 3.96 eV along a, 3.15 along c and 3.04 along b, with a root mean square of 3.41. On their own k-mesh, these sums have 0.66 states per eV and atom at the Fermi level.", "The resistivity times λ is 12.9 × 10⁻¹⁶ Ω m² along a, 18.9 along b and 19.9 along c, with a harmonic mean of 16.6."]}, "run_times": {"this_property": ["r²SCAN single point with band energies, 12 runs (14 atoms, 200 k-points): from 18 s (bands at 71 k-points) to 62 s (bands at 796 k-points) on 16 vCPUs, summing to 7.8 min.", "BoltzTraP2, band interpolation and Boltzmann transport, 5 runs (14 atoms, 10 bands): from 3 s (71 irreducible k-points) to 30 s (2,389 irreducible k-points) on 4 vCPUs (AMD EPYC), summing to 47 s.", "Together these used 2.1 vCPU-hours."]}}